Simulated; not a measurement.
{"formula": "C6H12N2O4Pd", "space_group": "P-1", "property": "Bader charges", "method": {"name": "r²SCAN+rVV10, with Bader's analysis of the density", "program": "our DFT code", "known_error": "In our tests on over 100 crystals, our DFT code's and VASP's mean charges of an element differed by 0.01 e in the median, and by about 0.3 e at most, in perchlorates, where our DFT code's match a calculation with all the electrons."}, "notes": ["Sites are numbered by element in the order of the structure's list, and are given only where an element's atoms differ by 0.05 e or more.", "A Bader charge is not an oxidation state: in a salt it's usually smaller, and in an alloy it also counts how the atoms share the space.", "Our own script averages the atoms' charges, and gives any maximum of the density on a bond between two like atoms of a non-metal or metalloid to those atoms.", "The remaining notes are on the crystal's structure and ground state.", "In a crystal of molecules, the gap in r²SCAN+rVV10 was typically 35 to 45% narrower than by G₀W₀ in our tests."], "values": {"mean_charges_e": {"N": -1.08, "H": 0.19, "Pd": 0.81, "C": 0.67, "O": -1.22}, "charges_of_unlike_sites_e": {"H1": 0.46, "H2": 0.47, "H3": 0.03, "H4": 0.03, "H5": 0.08, "H6": 0.06, "H7": 0.05, "H8": 0.46, "H9": 0.46, "H10": 0.06, "H11": 0.07, "H12": 0.01, "C1": 0.33, "C2": 0.33, "C3": -0.01, "C4": -0.05, "C5": 1.7, "C6": 1.71, "O1": -1.26, "O2": -1.26, "O3": -1.19, "O4": -1.19}, "mean_basin_volumes_Å3": {"N": 11.1, "H": 5.0, "Pd": 17.7, "C": 7.0, "O": 15.6}}, "structure": {"cell": {"a": 4.354, "b": 8.854, "c": 11.336, "alpha": 107.71, "beta": 90.71, "gamma": 95.78}, "sites": [["N", "2i", 0.0521, 0.3498, 0.3468], ["N", "2i", 0.0589, 0.3588, 0.0851], ["H", "2i", 0.0827, 0.6365, 0.9865], ["H", "2i", 0.0916, 0.6481, 0.5816], ["H", "2i", 0.1322, 0.876, 0.9527], ["H", "2i", 0.1364, 0.886, 0.7365], ["H", "2i", 0.11, 0.1794, 0.6682], ["H", "2i", 0.2133, 0.1361, 0.3501], ["H", "2i", 0.2205, 0.1486, 0.9766], ["H", "2i", 0.2599, 0.4122, 0.3844], ["H", "2i", 0.2669, 0.4224, 0.0813], ["H", "2i", 0.3308, 0.0358, 0.1385], ["H", "2i", 0.4485, 0.077, 0.6432], ["H", "2i", 0.4906, 0.2377, 0.1899], ["Pd", "2i", 0.1416, 0.529, 0.7558], ["C", "2i", 0.0929, 0.181, 0.2847], ["C", "2i", 0.0985, 0.1892, 0.0625], ["C", "2i", 0.2722, 0.1585, 0.1681], ["C", "2i", 0.3633, 0.1934, 0.6731], ["C", "2i", 0.4714, 0.283, 0.8063], ["C", "2i", 0.4711, 0.2877, 0.5864], ["O", "2i", 0.3512, 0.7665, 0.4961], ["O", "2i", 0.3453, 0.7716, 0.1376], ["O", "2i", 0.3649, 0.4177, 0.8578], ["O", "2i", 0.3693, 0.4246, 0.6027]], "relaxed_in": "r²SCAN+rVV10", "starting_structure": "a measured one from the Crystallography Open Database"}, "ground_state": {"method": "r²SCAN+rVV10", "program": "our DFT code", "energy_above_hull_meV_per_atom": 128, "magnetic_order": "none"}, "run_times": {"this_property": ["Our DFT code, r²SCAN+rVV10 single point with Bader charges (50 atoms, 108 k-points): 30 s on 16 vCPUs (AMD EPYC)."]}}